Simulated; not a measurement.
{"property": "core-level binding energies and their shifts (XPS)", "surface": "chlorinated rutile TiO₂(110), with 2.6 terminal Cl and 2.6 bridging Cl per nm²", "species": "EtSH (ethanethiol), adsorbed whole. Its S is bonded to 1 Ti of the surface. It donates 1 hydrogen bond.", "structure_from": "r²SCAN+rVV10 in our DFT code relaxed it, after a search with a learned potential. It's the lowest structure found in which the adsorbate stays whole, and its reactions, which may lead lower, weren't searched for. In that functional it lies at -1.29 eV from the clean slab and the free adsorbate.", "series": ["Core levels after adsorption of ethyl compounds, EtX, on chlorinated rutile TiO₂(110), with 2.6 terminal Cl and 2.6 bridging Cl per nm², changing the head group X", "Core levels after adsorption of EtSH on rutile TiO₂(110), changing how the surface is ended"], "slab": "The slab was cut from the bulk crystal, with 3 trilayers, of which the lowest is held. Some of the top layer's O were each exchanged for two Cl, at places that were sought with the learned potential PET-MAD and ranked in r²SCAN+rVV10. Its back has split water, which stands in for the crystal below. Here its cell has 75 O, 18 H, 36 Ti, 6 Cl, 2 C and S in all, on 1.15 nm², which makes 0.87 of the added species per nm². Binding on this face swings with the number of layers. On the bare slab, split water is bound about 0.1 eV (8%) more strongly than the mean for six and seven layers, and NH₃ within 2% of it. The slab's lowest empty level lies in its lower half, about 0.2 eV inside the upper half's gap. Its Cl are crowded, as close as about 3 Å, so taking one off also releases strain.", "definition": "A binding energy is the energy that takes one electron out of that atom's core shell, with the other electrons relaxed and the nuclei held, as in the main line of an X-ray photoelectron spectrum (XPS). It counts from the clean face's vacuum level, with the substrate's own lines held where they are on the clean face, as spectra are aligned in practice. A measured spectrum counts from the sample's Fermi level, and so lies several eV lower, so it's the distances between the lines here, the substrate's included, that compare with one. A shift is this line less the other, so that a positive one is a higher binding energy. Its initial-state part is the change in the depth of the shell's Kohn–Sham level without a hole, and its final-state part is the rest, which is negative where the hole is better screened. Satellites, multiplets and vibrations are left out.", "method": "Plane-wave PAW DFT in VASP 6.6.1, in r²SCAN, HSE06 and PBEsol, all on that one structure, with a cutoff of 450 eV, real-space projectors, Gaussian smearing of 0.05 eV, a shifted 2×2 mesh, and the Coulomb kernel cut off across the vacuum. The PAW files are O, H, Ti_sv, Cl_GW, C and S_GW. Each energy is the difference of two self-consistent total energies, with and without the hole (ΔSCF). The hole is spherical and has no spin, and the rest of the core is frozen. The runs have no spin. The electron leaves the slab. Our own classical correction turns the thin slab, with a hole in every cell, into a thick solid with one hole. It treats the hole as a charge in a layered dielectric (after Komsa and Pasquarello, Phys. Rev. Lett. 110, 095505, 2013), whose permittivity is the slab's own answer to a field in r²SCAN. With a hole the bands' fillings are held, with few or no empty bands, so VASP's warnings of too few bands and of their order are expected. The energy is minimised until a step gains under 3 meV, or for at most 16 steps (twice, if those still gain over 30), in PBEsol from the ground state's orbitals, and then in each other functional from the last one's. That aims at the state which grows out of the ground state, though where the hole pulls an empty level down, electrons can drift into it. HSE06 took one point of that mesh, plus r²SCAN's change from there to the whole mesh. Charges are Bader's, from critic2, and count the hole's own. They're only a rough guide to a shift, since a hole makes its atom's basin swell, and the border between two atoms of one element moves easily. So a species' gain of Bader electrons overstates what the hole draws from the slab, most of all where its atom is bonded to the surface. A bond here is a distance within about 0.4 Å of the sum of two covalent radii.", "scale": "The calculation gives only differences, so each functional is made to match one measured line of each element, which no shift depends on: S 2p3/2 at 170.2 eV in H2S gas (as given by Jolly, 1980); C 1s at 290.84 eV in CH4 gas (as given by Wang and Chong, 2025); Ti 2p3/2 at 453.8 eV from the Fermi level in titanium (as given by the X-Ray Data Booklet), with HSE06 made to match r²SCAN on TiCl4 gas instead; O 1s at 539.9 eV in H2O gas (as given by Ozaki et al., 2016). ", "known_errors": "Our lab check was on OH, water and small molecules on oxides, half of them on TiO₂. r²SCAN missed 14 measured shifts between two lines of one element in one sample by 0.30 eV on average, or 11% of their mean size (HSE06 by 0.31 eV and PBEsol by 0.29 eV), and by 1.1 at most, and had the right sign in 14 of the 14 of 0.2 eV or more. It missed 4 distances between lines of unlike elements by 0.34 eV on average, or 0.16% (HSE06 by 0.26 eV and PBEsol by 0.53 eV), and by 0.5 at most. That met our own marks. It had no case like this one, with such a species on this sort of substrate, so these values' errors may be larger. A transition metal's own line in a compound is less sure: r²SCAN missed 6 measured shifts of Ti, Cr, Fe and Co between gases by 0.45 eV on average, or 18% (HSE06 by 0.30 eV). The scale of Ti is set in a metallic crystal, and carries over to other materials less well. On such scales r²SCAN's binding energies of gases were off from measurements by -0.1 to +0.1 eV for Sn, -1.2 to -0.3 eV for Ti, -1.1 to -0.3 eV for Cr, +0.3 to +0.4 eV for Fe and +0.2 to +0.9 eV for Co (at most 0.3%), and no other element was tested. A distance between such a line and another element's has that error too, and shifts between like compounds should be surer. On the molecules by which we chose the PAW files, r²SCAN's shifts differed on average from those of all-electron PySCF, whose whole core relaxes, by 0.29 eV for S (6%; 6 molecules; 0.05 eV in the final-state part alone), 0.05 eV for C (1%; 10 molecules; 0.03 eV in the final-state part alone), 0.09 eV for Ti (3%; 3 molecules; 0.10 eV in the final-state part alone) and 0.03 eV for O (2%; 8 molecules; 0.05 eV in the final-state part alone). In tests on a few insulators and semiconductors, a line moved by 0.03 eV on average and 0.16 at most with the holes twice as far apart, at the same coverage (21 holes, in PBEsol); by 0.03 eV on average and 0.10 at most with a thicker slab (9 holes, in PBEsol); by 0.01 eV on average and 0.08 at most with a finer k-mesh (15 holes, in PBEsol); by 0.03 eV on average and 0.13 at most with a cutoff of 600 eV and exact projectors (9 holes, in r²SCAN). Between our thin slabs of one compound, the distance of the substrate's own lines from each other varies by up to about 0.4 eV (0.7 in SrTiO₃). No shift of a surface species from a free molecule was checked against measurements, and such a one also has the error of the face's vacuum level. The lines are for this coverage, and include the field of the species in the other cells. In three PBEsol tests outside metals, a quarter of the coverage moved a line by 0.14 to 0.37 eV, or 14 to 27% of the species' change to the vacuum level. A line also depends on its structure: bonds 0.02 Å shorter moved one molecule's Hf 4f by 0.22 eV.", "substrate": {"about": "Its own lines are of a hole on one atom near the clean slab's middle, which is only 6 Å under its outermost atoms, moved by their initial-state shifts to the mean of that element's atoms there.", "doubt": "The energy of the hole in Ti was slow to settle, so such a line, and the shifts from it, are less sure.", "binding_energy_eV": {"Ti 2p3/2": {"r²SCAN": 464.34, "HSE06": 464.74, "PBEsol": 463.78}, "O 1s": {"r²SCAN": 536.58, "HSE06": 536.67, "PBEsol": 536.53}}, "standard_deviation_of_those_atoms'_levels_in_r²SCAN_eV": {"Ti": 0.13, "O": 0.11}, "electronic_permittivity_in_the_slab's_middle_in_r²SCAN": 6.2, "change_of_the_vacuum_level_from_the_clean_face's_in_r²SCAN_eV": -0.56}, "lines": [{"line": "S 2p3/2", "atom": "S1", "which_is": "S in EtSH, bonded to H and C, and to Ti of the surface", "atoms_like_it_with_itself": 1, "bond_lengths_ang": {"H": [1.35], "C": [1.82], "surface Ti": [2.66]}, "hydrogen_bonds": ["donated to O, 2.29 Å from the H"], "height_over_the_clean_face's_outermost_heavy_atom_ang": 0.1, "binding_energy_eV": {"r²SCAN": 169.38, "HSE06": 169.48, "PBEsol": 169.28}, "shifts": [{"from": "free EtSH's S bonded to H and C", "eV": {"r²SCAN": 0.2, "HSE06": 0.28, "PBEsol": 0.06}, "initial-state_part_in_r²SCAN_eV": 2.18, "final-state_part_in_r²SCAN_eV": -1.98}], "in_r²SCAN": {"bader_charge_without_and_with_the_hole_e": [-0.03, -0.09], "species'_gain_of_bader_electrons_with_the_hole": 0.25, "correction_for_the_hole's_images_already_included_eV": 2.9}}, {"line": "C 1s", "atom": "C2", "which_is": "C in EtSH, bonded to 2 H, C and S", "atoms_like_it_with_itself": 1, "bond_lengths_ang": {"H": [1.09, 1.09], "C": [1.52], "S": [1.82]}, "height_over_the_clean_face's_outermost_heavy_atom_ang": 0.5, "binding_energy_eV": {"r²SCAN": 291.22, "HSE06": 291.31, "PBEsol": 291.11}, "shifts": [{"from": "free EtSH's C bonded to 2 H, C and S", "eV": {"r²SCAN": -0.32, "HSE06": -0.24, "PBEsol": -0.47}, "initial-state_part_in_r²SCAN_eV": 1.42, "final-state_part_in_r²SCAN_eV": -1.74}], "in_r²SCAN": {"bader_charge_without_and_with_the_hole_e": [-0.09, -1.09], "species'_gain_of_bader_electrons_with_the_hole": 0.2, "correction_for_the_hole's_images_already_included_eV": 2.98}}, {"line": "C 1s", "atom": "C3", "which_is": "C in EtSH, bonded to 3 H and C", "atoms_like_it_with_itself": 1, "bond_lengths_ang": {"H": [1.09, 1.09, 1.09], "C": [1.52]}, "height_over_the_clean_face's_outermost_heavy_atom_ang": 1.9, "binding_energy_eV": {"r²SCAN": 290.68, "HSE06": 290.73, "PBEsol": 290.59}, "shifts": [{"from": "free EtSH's C bonded to 3 H and C", "eV": {"r²SCAN": -0.22, "HSE06": -0.18, "PBEsol": -0.33}, "initial-state_part_in_r²SCAN_eV": 1.08, "final-state_part_in_r²SCAN_eV": -1.3}], "in_r²SCAN": {"bader_charge_without_and_with_the_hole_e": [0.06, -1.1], "species'_gain_of_bader_electrons_with_the_hole": 0.14, "correction_for_the_hole's_images_already_included_eV": 3.29}}, {"line": "Ti 2p3/2", "atom": "Ti4", "which_is": "surface Ti bonded to 5 O, and to S of the species", "atoms_like_it_with_itself": 1, "bond_lengths_ang": {"O": [1.9, 1.9, 1.93, 1.96, 2.0], "species S": [2.66]}, "height_over_the_clean_face's_outermost_heavy_atom_ang": -2.6, "doubt": "Its energy was slow to settle, probably as electrons drifted into a level that the hole pulls down. So every functional's value may include some or all of that transfer, and a measured line may be split, or lie higher. ", "binding_energy_eV": {"r²SCAN": 464.22, "HSE06": 464.52, "PBEsol": 463.68}, "shifts": [{"from": "the substrate's own line", "eV": {"r²SCAN": -0.12, "HSE06": -0.21, "PBEsol": -0.1}, "initial-state_part_in_r²SCAN_eV": -0.1, "final-state_part_in_r²SCAN_eV": -0.02}], "in_r²SCAN": {"bader_charge_without_and_with_the_hole_e": [2.28, 2.04], "correction_for_the_hole's_images_already_included_eV": 2.66}}], "agreement_of_the_functionals": {"shifts_whose_sign_they_agree_on": 2, "shifts_whose_sign_they_disagree_on": 0, "other_shifts_within_0.1_eV_of_zero_in_one_or_more": 2, "their_mean_span": "0.18 eV, or 84% of the shifts' mean size"}, "clean_face's_top_atoms'_binding_energies_in_r²SCAN_eV": ["Ti bonded to 5 O and Cl, 2.5 Å deep: 464.18", "Ti bonded to 4 O and 2 Cl, 2.6 Å deep: 464.21", "Ti bonded to 6 O, 2.3 Å deep: 463.89", "Ti bonded to 5 O, 2.7 Å deep: 464.13"], "structure": {"about": "In Å, with z along the outward normal. The atoms with lines are numbered, and the rest of the species and the slab's nearest atoms follow.", "cell_ang": [[10.972, 0.0, 0.0], [3.312, 10.46, 0.0], [0.0, 0.0, 24.0]], "atoms": ["S1 0.00 0.00 0.00", "C2 1.41 1.10 0.37", "C3 1.96 0.88 1.76", "Ti4 -0.23 0.00 -2.65", "H 2.79 1.57 1.93", "H 1.20 1.06 2.52", "H 2.34 -0.14 1.88", "H 1.02 2.10 0.24", "H 2.20 0.91 -0.37", "H 0.67 -1.17 0.06", "O -0.18 0.00 -4.55", "O -2.13 0.13 -2.53", "O -0.65 -1.88 -2.51", "O 0.27 1.89 -2.49", "O 1.76 -0.15 -2.57", "O 1.72 -2.62 -1.37", "Ti 2.18 1.72 -2.85", "Cl 0.28 4.44 -0.73", "Cl 4.12 -0.95 -0.72", "O 4.08 1.54 -2.56", "Ti -2.59 -1.80 -2.37", "Cl 4.42 3.32 -0.14", "Cl -2.70 -1.86 -0.14", "Cl -2.13 2.54 -0.72", "O -2.09 2.60 -3.80", "Ti 0.55 -3.50 -2.43", "Ti -1.42 -0.93 -5.72", "Ti 2.79 -1.83 -2.60", "O 2.61 3.60 -2.55", "O 1.71 -2.64 -3.89", "O -2.59 -1.77 -4.56", "O 2.16 1.73 -4.62", "Ti -0.92 3.49 -2.70"]}, "run_times": ["the ground state of a slab in VASP, in PBEsol and then r²SCAN, with its answer to a field (138 atoms): 1,981 s on 16 vCPUs (AMD EPYC).", "the ground state of a slab in VASP, in PBEsol and then r²SCAN and then HSE06 (138 atoms): 5,198 s on 16 vCPUs (AMD EPYC).", "a core hole of a slab in VASP, in PBEsol and then r²SCAN, 4 runs (138 atoms): 709 to 904 s each on 16 vCPUs (AMD EPYC, Intel Xeon).", "a core hole of a slab in VASP, in PBEsol and then r²SCAN and then HSE06, 4 runs (138 atoms): 3,085 to 4,417 s each on 16 vCPUs (AMD EPYC)."]}